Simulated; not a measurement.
{"material": "Gd on AlGaSb₂(001)", "family": "semiconductors under one contact", "design": {"semiconductor": "AlGaSb2", "face": "(001)", "contact": "Gd"}, "name": "Gd on AlGaSb₂(001)", "semiconductor": "AlGaSb2", "semiconductor_face": "(001)", "contact": "Gd", "contact_structure": "hcp", "contact_space_group": "P6_3/mmc", "spin": "none, so any magnetic order is left out", "terminating_element": null, "segregated_element": null, "method": "Periodic cells of alternating semiconductor and contact, each with two interfaces and its own orientation of the contact, which takes the strain. The learned potential PET-MAD chose each cell's endings and arrangement. Our DFT code then relaxed all but the semiconductor's middle in r²SCAN (PAW, 480 eV). A barrier joins r²SCAN's Fermi level to the bulk's HSE06 band edges through the electrostatic potential in that middle, with spin–orbit coupling in the valence edge. It and the interface energy are means of the cell's two interfaces. The interface energy is against the bulk semiconductor and the strained contact, whose strain energy is the learned potential's, at the chemical potentials given, which are in the middle of any range that is left free, and against the pure element for any added atoms. That with no reservoir has each cell at the potentials that favour it least, of those that the two crystals allow with the difference between the two mixed elements held as given. A relaxation has settled once its forces are under 0.12 eV/Å and the next step promises under 0.03 eV, or once they are under 0.35 eV/Å and two steps have gained under 0.03 eV.", "check_against_measurements": {"summary": "The calculated electron barriers were compared with 84 published values, for cleanly laid metals and a few silicides on 16 semiconductors, and their difference between two semiconductors under one contact was 0.42 eV off (root mean square), or 0.38 eV without two partly finished cases. Diamond, SiC, GaN and ZnO were then set aside, as their barriers had been 0.6 to 1.2 eV off in separate checks of changing the contact, and on the other eleven it was 0.30 eV off, against 0.58 eV for predicting none, with barriers that were 0.16 eV too low on average, and nearly 0.4 eV on ZnS, ZnTe and CdTe. The difference between two contacts on one III–V crystal was worse than predicting none, and so was that between two nitrides or other such compounds on Si or Ge. On Ge, counting a later comparison, six of the seven contacts that were calculated under 0.35 eV measure 0.49 to 0.60. The ordered alloys, InAs, GaSb, AlSb, AlP, BP, BAs, BeTe, CdSe, the polar faces of CdS, compound contacts on any of these but Si and Ge, hole barriers, interface energies and the effect of changing the face are unchecked.", "properties": {"electron barrier": {"bar": "missed, with an error in a change of 0.42 eV, against a bar of 0.40 and 1.50 for predicting no change, once two partly finished cases are counted", "least_change_taken_as_resolved": "0.45 eV"}}, "failed": {"a barrier's change between two contacts on one III–V crystal": "an error in a change of 0.22 eV, against a bar of 0.40 and 0.17 for predicting no change", "a barrier's change between two nitrides or other such compounds on Si or Ge": "an error in a change of 0.36 eV, against a bar of 0.40 and 0.26 for predicting no change"}}, "known_limit": "Where our DFT code holds a lanthanide's 4f shell in the core, it uses pslibrary's PAW files with an added f projector. That projector was set by agreement with VASP, so a repeat in VASP isn't wholly independent.", "notes": ["the 4f electrons of Gd are held in the core, as for a trivalent atom", "every interface is clean and at 0 K; the search lets the outer 3 to 4 Å of each crystal mix, which for a reactive metal can take up most or all of the contact, as that may be only 11 Å thick", "the search is short and can miss the lowest arrangement, and the barriers have no image lowering or band bending", "the k-mesh is shifted to leave out the zone's centre, so states at a band's very edge aren't sampled; a negative barrier means that the Fermi level lies in the band, and its size is rough", "VASP supplied the band edges' small steps from the k-mesh to the true extrema, and the spin–orbit shift", "the learned potential was given Y in place of Gd", "the two mixed elements' chemical potentials differ as the energies of formation of AlSb and GaSb do, or as nearly as the contact allows", "AlGaSb₂ is an ordered crystal, which stands for the alloy with equal parts", "a parent compound's calculated gap is 0.2 to 0.4 eV too narrow, so this crystal's is probably narrower than the real alloy's"], "caution": "Some of these results are doubtful; see the notes after them.", "electron_barrier_eV": 0.02, "hole_barrier_eV": 0.83, "hse06_band_gap_eV": 0.85, "interface_energy_J_per_m2": -2.37, "interface_energy_with_no_reservoir_J_per_m2": -2.21, "values_are": "means over the cells", "cells_without_a_result": 0, "barrier_standard_error_eV": 0.14, "barrier_standard_error_is": "from the difference between a cell's two interfaces", "chemical_potentials_against_the_elements_eV": {"Al": -0.3, "Ga": -0.23, "Sb": -0.23, "Gd": 0.0}, "cells": [{"contact_face": "(0001)", "contact_strains_percent": [0.8, -3.0], "area_angstrom2": 57.0, "formula": "Al11Ga11Gd29Sb27", "electron_barrier_eV": 0.02, "hole_barrier_eV": 0.83, "interface_energy_J_per_m2": -2.37, "rough_electron_barriers_at_the_semiconductors_upper_and_lower_faces_from_the_field_in_its_middle_eV": [0.16, -0.12], "k_mesh": [4, 4, 1], "largest_force_eV_per_angstrom": 0.087, "relaxation_settled": true, "thickest_mixed_layer_angstrom": 3.5, "contact_atoms": 29, "contact_atoms_over_3.6_angstrom_from_the_semiconductors": 10, "structure_from_the_learned_potential": {"lattice_angstrom": [[4.358, 4.358, 0.0], [-8.716, 4.358, 0.0], [1.921, -0.641, 40.361]], "species": ["Gd", "Gd", "Gd", "Gd", "Gd", "Sb", "Sb", "Sb", "Gd", "Gd", "Gd", "Al", "Al", "Gd", "Gd", "Sb", "Sb", "Sb", "Ga", "Ga", "Ga", "Sb", "Sb", "Sb", "Al", "Al", "Al", "Sb", "Sb", "Sb", "Ga", "Ga", "Ga", "Sb", "Sb", "Sb", "Al", "Al", "Al", "Sb", "Sb", "Sb", "Ga", "Ga", "Ga", "Sb", "Sb", "Sb", "Al", "Al", "Al", "Sb", "Sb", "Sb", "Gd", "Ga", "Ga", "Gd", "Gd", "Gd", "Sb", "Sb", "Sb", "Gd", "Gd", "Gd", "Gd", "Gd", "Gd", "Gd", "Gd", "Gd", "Gd", "Gd", "Gd", "Gd", "Gd", "Gd"], "cartesian_positions_angstrom": [[-3.215, 3.178, -15.961], [-0.417, 0.554, -15.929], [-5.889, 5.999, -15.867], [0.166, 4.142, -15.822], [-2.295, 6.638, -15.8], [2.195, 4.265, -13.524], [-2.086, 4.422, -13.337], [-6.579, 4.297, -13.334], [-4.295, 2.194, -12.589], [-4.358, 6.481, -12.582], [0.004, 2.149, -12.586], [2.204, 3.159, -10.668], [-2.167, 1.26, -10.578], [-2.156, 4.324, -10.243], [-6.542, 4.41, -10.247], [-4.267, 6.503, -9.383], [-0.087, 6.588, -9.38], [0.027, 2.191, -9.231], [-4.357, 4.374, -7.659], [-0.025, -0.043, -7.695], [0.024, 4.427, -7.689], [-6.537, 4.358, -6.152], [2.179, 4.358, -6.152], [-2.179, 4.358, -6.152], [-2.179, 6.537, -4.608], [-6.537, 6.537, -4.608], [-2.179, 2.179, -4.608], [-4.358, 2.179, -3.064], [-4.358, 6.537, -3.064], [0.0, 2.179, -3.064], [-4.358, 4.358, -1.532], [0.0, 0.0, -1.532], [0.0, 4.358, -1.532], [-6.537, 4.358, 0.0], [2.179, 4.358, 0.0], [-2.179, 4.358, 0.0], [-2.179, 6.537, 1.544], [-6.537, 6.537, 1.544], [-2.179, 2.179, 1.544], [-4.358, 2.179, 3.088], [-4.358, 6.537, 3.088], [0.0, 2.179, 3.088], [-4.358, 4.358, 4.62], [0.0, 0.0, 4.62], [0.0, 4.358, 4.62], [-6.537, 4.358, 6.152], [2.179, 4.358, 6.152], [-2.179, 4.358, 6.152], [-2.217, 6.592, 7.693], [-6.468, 6.525, 7.702], [-2.267, 2.14, 7.677], [-0.005, 2.148, 9.152], [-4.348, 6.355, 9.313], [-4.406, 2.326, 9.349], [-2.072, 4.342, 10.092], [3.562, 4.331, 10.509], [1.09, 4.356, 10.598], [-4.421, 6.655, 12.46], [-0.079, 2.121, 12.484], [-0.074, 6.442, 12.519], [-2.282, 4.361, 13.172], [-6.593, 4.357, 13.294], [2.056, 4.29, 13.575], [-2.36, 6.662, 15.711], [-5.955, 6.031, 15.807], [0.029, 4.102, 15.824], [-0.43, 0.534, 15.866], [-3.279, 3.071, 15.854], [-0.423, 6.088, 18.717], [-1.273, 2.579, 18.719], [-7.314, 4.329, 18.712], [-3.874, 5.23, 18.636], [2.193, 3.511, 18.714], [-3.327, 3.228, 21.62], [0.197, 4.078, 21.597], [-5.892, 5.852, 21.576], [-2.388, 6.672, 21.587], [-0.645, 0.559, 21.6]]}, "structure_relaxed_in_r2scan": {"lattice_angstrom": [[4.358, 4.358, 0.0], [-8.716, 4.358, 0.0], [1.933, -0.599, 40.371]], "species": ["Gd", "Gd", "Gd", "Gd", "Gd", "Sb", "Sb", "Sb", "Gd", "Gd", "Gd", "Al", "Al", "Gd", "Gd", "Sb", "Sb", "Sb", "Ga", "Ga", "Ga", "Sb", "Sb", "Sb", "Al", "Al", "Al", "Sb", "Sb", "Sb", "Ga", "Ga", "Ga", "Sb", "Sb", "Sb", "Al", "Al", "Al", "Sb", "Sb", "Sb", "Ga", "Ga", "Ga", "Sb", "Sb", "Sb", "Al", "Al", "Al", "Sb", "Sb", "Sb", "Gd", "Ga", "Ga", "Gd", "Gd", "Gd", "Sb", "Sb", "Sb", "Gd", "Gd", "Gd", "Gd", "Gd", "Gd", "Gd", "Gd", "Gd", "Gd", "Gd", "Gd", "Gd", "Gd", "Gd"], "cartesian_positions_angstrom": [[-3.233, 3.133, -15.921], [-0.406, 0.547, -15.948], [-5.89, 6.002, -15.888], [0.152, 4.124, -15.845], [-2.312, 6.622, -15.853], [2.179, 4.259, -13.493], [-2.052, 4.445, -13.368], [-6.614, 4.267, -13.364], [-4.273, 2.222, -12.573], [-4.369, 6.426, -12.599], [-0.036, 2.132, -12.551], [2.221, 3.188, -10.716], [-2.185, 1.256, -10.543], [-2.173, 4.363, -10.212], [-6.533, 4.39, -10.233], [-4.306, 6.524, -9.417], [-0.066, 6.587, -9.396], [0.042, 2.21, -9.306], [-4.354, 4.384, -7.677], [-0.033, -0.053, -7.714], [0.031, 4.44, -7.699], [-6.537, 4.358, -6.152], [2.179, 4.358, -6.152], [-2.179, 4.358, -6.152], [-2.179, 6.537, -4.608], [-6.537, 6.537, -4.608], [-2.179, 2.179, -4.608], [-4.358, 2.179, -3.064], [-4.358, 6.537, -3.064], [0.0, 2.179, -3.064], [-4.358, 4.358, -1.532], [0.0, 0.0, -1.532], [0.0, 4.358, -1.532], [-6.537, 4.358, 0.0], [2.179, 4.358, 0.0], [-2.179, 4.358, 0.0], [-2.179, 6.537, 1.544], [-6.537, 6.537, 1.544], [-2.179, 2.179, 1.544], [-4.358, 2.179, 3.088], [-4.358, 6.537, 3.088], [0.0, 2.179, 3.088], [-4.358, 4.358, 4.62], [0.0, 0.0, 4.62], [0.0, 4.358, 4.62], [-6.537, 4.358, 6.152], [2.179, 4.358, 6.152], [-2.179, 4.358, 6.152], [-2.181, 6.585, 7.693], [-6.446, 6.526, 7.711], [-2.257, 2.131, 7.674], [0.011, 2.153, 9.161], [-4.317, 6.378, 9.305], [-4.374, 2.319, 9.346], [-2.047, 4.322, 10.068], [3.585, 4.348, 10.484], [1.111, 4.378, 10.6], [-4.448, 6.628, 12.468], [-0.093, 2.15, 12.488], [-0.052, 6.5, 12.502], [-2.274, 4.426, 13.211], [-6.607, 4.336, 13.268], [2.041, 4.319, 13.555], [-2.382, 6.669, 15.754], [-5.979, 6.048, 15.784], [-0.014, 4.094, 15.848], [-0.448, 0.564, 15.887], [-3.295, 3.052, 15.868], [-0.426, 6.116, 18.768], [-1.295, 2.604, 18.766], [-7.328, 4.342, 18.707], [-3.887, 5.243, 18.638], [2.17, 3.54, 18.704], [-3.325, 3.255, 21.628], [0.2, 4.091, 21.612], [-5.908, 5.857, 21.53], [-2.411, 6.666, 21.564], [-0.646, 0.556, 21.614]]}}], "notes_on_the_results": {"notes": ["in cell 1 the two interfaces together are rich in the semiconductor's anions, as the search could choose among a face's endings and add atoms; a real contact with fewer to draw on could have another barrier", "at electron barriers under 0.15 eV the Fermi level is inside r²SCAN's own conduction band, whose electrons may hold the barrier up", "in its cell the two crystals have mixed, so the interface isn't abrupt: the barrier there is that of the mixed layer found, and not of the contact's own crystal and face, and the interface energy includes the heat of that reaction, as far as this thin cell and short search let it go", "the search could add or remove atoms at the chemical potentials given, as if from a reservoir, and the interface energy includes what that gained; had the two crystals been their only source, with pure elements left over or the alloy's proportions shifted, the same cells would give −2.21 J/m², or less if those elements reacted in turn", "along (001) this ordered alloy is a stack of pure planes, and the search tried only three of each face's four endings, so which parent compound's layer meets the contact, and a surplus of up to a plane, may come from that limit or from only a slight preference"]}, "run_times": ["structure search with the learned potential PET-MAD (78 atoms): 412 s on 16 vCPUs (AMD EPYC).", "r²SCAN relaxation in our DFT code (78 atoms): 225 s on 16 vCPUs (AMD EPYC).", "r²SCAN single point in our DFT code (78 atoms): 256 s on 16 vCPUs (AMD EPYC)."]}